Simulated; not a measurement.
{"material": "amorphous Si₅₁B₃₆Y₁₃ oxide", "nominal_atomic_percent": {"B": 13.07, "O": 63.7, "Si": 18.51, "Y": 4.72}, "how_its_cells_were_made": "The learned potential PET-MAD-S 1.6 cooled 6 melts of about 101 atoms (starting temperature 3800 to 4400 K) at 100 to 120 K/ps, with its pressure corrected to DFT's, to 45% of their starting temperature, and then to 300 K in a few ps. VASP, in r²SCAN+rVV10 without spin, then relaxed each glass's atoms and volume at 0 K. Springs kept the hot anions from pairing. So fast a quench leaves more disorder than a real glass has, and the composition may really crystallise or unmix.", "cell": "Number 4 of 6. One cell's values scatter about the glass's.", "atoms_in_the_cell": {"B": 13, "O": 65, "Si": 19, "Y": 5}, "structure": {"method": "A learned potential's quench, last relaxed in r²SCAN+rVV10 by our DFT code.", "cubic_cell_side_angstrom": 11.38, "positions_angstrom": {"B": [[0.29, 3.23, 3.16], [6.6, 2.34, 6.15], [11.05, 8.61, 4.83], [4.4, 9.63, 4.15], [2.74, 3.47, 7.12], [8.04, 10.18, 10.42], [1.76, 3.63, 5.02], [10.53, 8.96, 7.08], [3.27, 1.71, 8.94], [3.43, 3.12, 3.29], [1.84, 7.03, 2.34], [2.82, 4.95, 1.69], [9.35, 4.55, 8.23]], "O": [[1.25, 6.8, 8.3], [0.76, 4.02, 4.19], [6.91, 3.37, 2.25], [8.23, 5.17, 8.81], [4.72, 8.73, 8.45], [6.82, 7.56, 4.47], [8.3, 6.62, 11.25], [10.52, 5.18, 8.13], [5.93, 3.22, 6.95], [10.07, 4.85, 0.01], [11.27, 0.2, 9.99], [9.39, 0.66, 8.21], [1.61, 3.65, 6.38], [11.37, 3.73, 1.94], [5.15, 10.54, 4.79], [6.84, 7.5, 1.84], [7.79, 6.09, 6.43], [2.98, 3.14, 4.59], [4.97, 8.83, 3.15], [5.53, 5.33, 5.38], [3.05, 2.31, 7.75], [11.04, 9.98, 7.86], [7.69, 5.13, 3.99], [10.5, 9.93, 1.48], [8.05, 0.16, 10.83], [7.25, 7.71, 8.5], [6.82, 10.07, 9.46], [10.55, 8.4, 3.6], [5.98, 7.95, 10.72], [3.08, 9.41, 4.44], [6.64, 0.81, 2.48], [7.53, 9.72, 3.13], [4.02, 5.18, 1.14], [0.15, 2.12, 8.27], [6.85, 2.61, 4.8], [2.24, 1.39, 9.77], [0.91, 8.24, 5.24], [5.74, 5.66, 7.96], [4.57, 2.42, 3.07], [10.24, 9.22, 5.77], [2.66, 3.74, 2.35], [10.26, 7.72, 7.57], [6.05, 5.23, 11.06], [5.24, 2.04, 0.58], [7.93, 9.3, 0.23], [9.21, 9.81, 9.66], [10.23, 1.76, 5.9], [6.98, 1.14, 6.62], [2.48, 6.93, 3.53], [9.22, 2.57, 0.67], [10.67, 7.02, 10.06], [9.18, 3.06, 3.83], [3.62, 4.54, 7.18], [1.22, 8.19, 1.94], [9.16, 3.23, 7.86], [6.69, 2.71, 9.96], [3.69, 6.31, 10.08], [0.26, 2.72, 10.88], [0.02, 1.9, 3.47], [3.29, 7.26, 5.99], [10.31, 7.24, 1.34], [1.81, 5.88, 1.57], [4.58, 1.4, 9.38], [9.16, 0.44, 3.8], [4.11, 3.76, 10.28]], "Si": [[11.09, 6.7, 8.51], [6.94, 6.09, 5.04], [10.26, 10.8, 9.0], [7.67, 3.55, 3.71], [7.24, 7.81, 0.33], [5.8, 2.1, 2.08], [10.0, 1.71, 4.27], [9.95, 6.51, 11.37], [10.6, 3.36, 0.58], [6.07, 8.62, 9.23], [2.47, 7.94, 4.83], [5.14, 2.56, 10.44], [5.19, 4.66, 6.81], [6.54, 8.45, 3.13], [0.63, 1.63, 9.76], [10.14, 1.97, 7.48], [7.28, 6.22, 7.97], [4.46, 5.27, 10.95], [11.01, 8.54, 2.05]], "Y": [[7.79, 4.19, 11.24], [7.01, 0.02, 4.51], [7.1, 0.83, 8.9], [3.32, 7.09, 8.13], [8.69, 11.06, 1.62]]}}, "density": {"method": "The volume that VASP's r²SCAN+rVV10 gave after the learned potential's quench.", "known_error": "It was 4% from the measured density (root mean square) in 45 oxide glasses and dense films.", "g_per_cm3": 2.43}, "thermal_conductivity": {"method": "Calculated by the harmonic theory of Allen and Feldman, in r²SCAN+rVV10 without spin, by our plane-wave PAW DFT code. That relaxed the cell's atoms again at its volume, to 0.003 eV/Å, and found its force constants by perturbation theory, at 500 eV and Γ. They were interpolated to 4×4×4 wavevectors, with the long-ranged forces of the Born charges. A mode's diffusivity sums its couplings to the others by the heat flux, and we gave that sum's delta function a Gaussian's standard deviation of 1.6 meV, which is four spacings of the lower half of the modes. The modes have Bose–Einstein statistics, and the structure is frozen at every temperature. Anharmonicity, the long free paths of sound waves, any electrons' heat and a film's interfaces are left out.", "known_error": "It usually reads low, and it failed its check on films. For about 55 bulk oxide glasses at room temperature, it gave a median 0.8 of the measured value, and 0.65 to 1.1 for eight in ten. About a quarter of those were measured as diffusivities, which we multiplied by our own heat capacities. For 19 oxide and nitride films the median was 0.8 too, but that range was 0.5 to 1.6, and it predicted the changes between one laboratory's films no better than assuming none. In–Zn and In–Ga–Zn oxides read 0.45 to 0.75, and no oxide of Hf or Zr could be checked. Other temperatures are nearly unchecked, and the cold values can be much lower still, as Si₃N₄'s was at 100 K.", "at_300_k_w_per_m_k": 0.624, "along_x_y_and_z_at_300_k_w_per_m_k": [0.547, 0.554, 0.77], "by_temperature_w_per_m_k": {"100 K": 0.328, "150 K": 0.44, "200 K": 0.519, "250 K": 0.578, "300 K": 0.624, "400 K": 0.69, "500 K": 0.735, "600 K": 0.765}}, "dielectric_response": {"method": "Perturbation theory in r²SCAN+rVV10 by our DFT code, on a shifted 2×2×2 mesh, with the ions' part from the harmonic modes at Γ. One soft mode can dominate that part in a cell.", "known_error": "These weren't themselves checked against measurements. In 356 oxide cells both constants were a median 2% above those of a method in VASP, whose static constant erred by about 25% against measured oxides. That one was 1.6 to 1.8 times too high for five of nine films with much La or Zr, and only 0.4 to 0.6 of the four highest measured constants, those of Nb₂O₅, SrTa₂O₆, LaLuO₃ and a bismuth borate.", "electronic_dielectric_constant": 2.3, "static_dielectric_constant": 4.9, "mean_born_charges_e": {"B": 2.26, "O": -1.66, "Si": 3.21, "Y": 3.53}}, "run_times": ["r²SCAN+rVV10 relaxation, perturbation theory with a field and Allen–Feldman sums in our DFT code (102 atoms): 463 s on 16 vCPUs (AMD EPYC)."]}